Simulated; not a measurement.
{"film": "amorphous Y₂O₃", "guest": "Ni", "charge": "+1", "method": "Plane-wave PAW DFT in our DFT code, at Γ, in fixed periodic cells with one added atom of the guest. Many starts were proposed by a learned potential, and r²SCAN found every structure here, with a cutoff of 330 eV, coarse grids and a held total spin. Energies are single points at those structures, with a free spin and the program's search for lower electronic states, in r²SCAN, r²SCAN+rVV10 and PBEsol at 570 eV, and in HSE06 and DD-PBE0 at 510 eV. (The cutoffs are smooth, and the program's warnings quote their upper ends, 10% higher.) Another method may prefer another site, spin or path than r²SCAN's. DD-PBE0 is PBE0 with 1/ε∞ of exact exchange, here 0.26. A full shell with a wide gap was tested for a magnetic state only in r²SCAN. There is no spin–orbit coupling, and no thermal or zero-point term. A cell's highest filled and lowest empty Kohn–Sham levels are given where they lie at the guest, shifted for its images, which can put them outside the gap.", "cells": "The film is modelled by 6 periodic cells, with no surface, which were chosen from 12 for a low energy and a wide gap. First the learned potential PET-MAD-S 1.6 quenched them from the melt at a median rate of about 600 K/ps, with springs to keep hot anions from pairing. r²SCAN, in an earlier build of our DFT code, then aged each by keeping whichever of over 100 local disturbances lowered it, and r²SCAN+rVV10 relaxed it to zero stress. This record uses 1 of them. Cell 1 is left out, as its film partly crystallised during the searches.", "check_against_measurements": "This film and charge haven't been checked. In the method's main check, which it missed, singly charged ions' barriers in SiO₂ and As₂Se₃ were about a quarter too low. Six looser comparisons were from 56% too low to 31% too high, and four disputed or doubtful measurements were missed by factors of 2 to 9.", "known_errors": "Cells' barriers scatter by a median 21% of their mean. A missed chain leaves a barrier too high, and a missed site too low. Searched twice as hard from another seed, 11 barriers under 2.8 eV moved by a mean of 7% (37% at worst). Higher ones are usually too high: 11 moved by a mean of 12% (39% at worst), mostly downwards. The RPA, at r²SCAN's structures, differed from 113 full shells' barriers by a mean of 4%, and VASP's r²SCAN from 14 barriers by 1%. In cells four times as large, 9 barriers at charge +1 moved by a mean of 1.4%, and 3 other saddles weren't found again. Real films have rarer and deeper traps, and other defects, than a few small cells do.", "film_alone": {"atoms_in_a_cell": {"O": 63, "Y": 42}, "density_g_per_cm3": 5.19, "r²SCAN_permittivity_at_Γ_as_a_median_of_three_cells": {"static": 17.87, "optical": 3.85}, "gap_at_Γ_eV": {"r²SCAN": 4.22, "r²SCAN+rVV10": 4.15, "PBEsol": 3.64, "HSE06": 5.21, "DD-PBE0": 6.03}}, "definitions": "A cell's barrier is the highest top on the lowest chain of hops found that takes the guest from its lowest site to a site at least 10 Å away, and counts from the lowest site. The search, in r²SCAN, pulled the guest from the low sites in many directions, ran elastic bands between some of them, converged the saddles that mattered, and relaxed to both sides of each. The other methods were run only at the first site and r²SCAN's one or two highest tops, so they can miss their own highest. It's that atom's own barrier, with no field and no other defect. The charge is the whole cell's, and the barrier has no correction for its images. The film's strain energy is that of its atoms as they stand, with the guest taken away, over the untouched film. Its lasting change compares the last site with the first, each emptied and relaxed. Two of the film's atoms count as bonded up to 0.33 Å over their covalent radii's sum, unless both are Si, Ge, B or P and they share two or more N, O or C neighbours. A bond is listed as broken or made only if their distance also changes by over 0.5 Å, and a metal's contacts with metals, Si or Ge aren't listed.", "this_charge's_mean_energy_over_the_stablest_at_mid-gap_eV": {"r²SCAN": 0.0, "HSE06": 0.02}, "mean_barrier_eV": {"r²SCAN": 2.07, "r²SCAN+rVV10": 2.1, "PBEsol": 1.83, "HSE06": 1.97, "DD-PBE0": 1.98}, "methods_spread_percent_of_r²SCAN's": 13, "rates": {"about": "log₁₀ of the rate a second of such a move, from each method's mean barrier, with an assumed prefactor of 10¹³ a second, no field, and the film and the charge unchanged. An error of 0.2 eV is 1.5 powers of ten at 400 °C.", "100 °C": {"r²SCAN": -15.0, "r²SCAN+rVV10": -15.4, "PBEsol": -11.7, "HSE06": -13.6, "DD-PBE0": -13.7, "r²SCAN's_slowest_and_fastest_cells": [-15.0, -15.0]}, "400 °C": {"r²SCAN": -2.5, "r²SCAN+rVV10": -2.7, "PBEsol": -0.7, "HSE06": -1.7, "DD-PBE0": -1.8, "r²SCAN's_slowest_and_fastest_cells": [-2.5, -2.5]}}, "by_cell": {"cell 2": {"search": "6 paths that a learned potential proposed, 251 pulls and 15 bands met 138 sites and 34 converged saddles, in 11,089 force calls, of which the last 4,079 gained little or nothing.", "barrier_eV": {"r²SCAN": 2.07, "r²SCAN+rVV10": 2.1, "PBEsol": 1.83, "HSE06": 1.97, "DD-PBE0": 1.98}, "r²SCAN": {"lowest_site": {"film's_bonds_changed": {"broken": {"Y–O": 10}, "made": {"Y–O": 8}}, "neighbours_Å": "O 1.86, O 1.86, O 2.02, Y 3.10", "guest's_Bader_charge_e": 0.57, "cell's_moment_μB": 1.0, "guest's_Hirshfeld_moment_μB": 0.89, "highest_filled_level": {"over_the_film's_valence_edge_eV": 1.43, "share_on_the_guest": 0.8}, "lowest_empty_level": {"over_the_film's_valence_edge_eV": 3.18, "share_on_the_guest": 0.69}, "film's_strain_energy_eV": 1.06, "atoms_within_3.6_Å_of_the_guest_xyz": "O 0.86 1.37 -0.92; O -1.49 -0.94 0.59; O 1.48 -0.75 1.14; Y -0.27 -1.52 2.48; Y 2.85 0.46 -0.58; Y -2.67 1.04 0.83; Y 0.36 -1.93 -2.40; O 2.35 -1.61 -1.30; O 1.50 2.05 1.92; Y 0.38 3.19 0.27; O -2.00 2.61 -0.62; O -0.33 -0.19 -3.45"}, "highest_top": {"distance_from_the_lowest_site_Å": 7.6, "film's_bonds_changed_since_then": {"broken": {"Y–O": 11}, "made": {"Y–O": 11}}, "neighbours_Å": "O 1.77, O 1.83, Y 2.52, Y 3.14", "guest's_Bader_charge_e": 0.57, "cell's_moment_μB": 1.0, "guest's_Hirshfeld_moment_μB": 0.89, "highest_filled_level": {"over_the_film's_valence_edge_eV": 0.79, "share_on_the_guest": 0.68}, "lowest_empty_level": {"over_the_film's_valence_edge_eV": 2.49, "share_on_the_guest": 0.79}, "film's_strain_energy_eV": 1.71, "atoms_within_3.6_Å_of_the_guest_xyz": "O -0.22 1.33 1.15; O 1.04 -0.63 -1.37; Y 1.99 -1.40 0.67; O -0.05 -2.51 0.69; O -1.96 1.31 -1.32; Y -0.32 0.61 -2.63; Y -0.81 3.00 -0.26; Y -1.98 -2.38 -0.50; O -2.65 -0.90 1.52; Y -1.59 0.67 2.72; O 0.54 2.58 -1.89; O 2.85 0.45 1.59; O -1.42 -1.65 -2.60; Y 1.41 2.06 2.52"}, "hops": [{"top_eV": 1.69, "neighbours_at_the_top_Å": "O 1.96, O 1.97, O 2.48, Y 2.57, Y 2.73", "next_site_eV": 0.31, "neighbours_there_Å": "O 1.95, O 1.96, O 2.04", "guest_moves_Å": 6.4, "film's_largest_move_Å": 1.1, "lesser_sites_passed": 7}, {"top_eV": 1.1, "neighbours_at_the_top_Å": "O 1.90, O 2.07, O 2.24, O 2.29, Y 2.77, Y 2.78", "next_site_eV": 0.17, "neighbours_there_Å": "O 1.89, O 1.94, O 2.11", "guest_moves_Å": 1.8, "film's_largest_move_Å": 0.2}, {"top_eV": 1.1, "neighbours_at_the_top_Å": "O 1.94, O 2.12, O 2.21, O 2.28, Y 2.80, Y 2.80", "next_site_eV": 0.32, "neighbours_there_Å": "O 1.93, O 1.99, O 2.02", "guest_moves_Å": 1.7, "film's_largest_move_Å": 1.0, "lesser_sites_passed": 2}, {"top_eV": 2.07, "neighbours_at_the_top_Å": "O 1.77, O 1.83, Y 2.52, Y 3.14", "next_site_eV": 0.53, "neighbours_there_Å": "O 1.89, O 1.95, O 1.98", "guest_moves_Å": 3.2, "film's_largest_move_Å": 2.4, "lesser_sites_passed": 5}, {"top_eV": 2.06, "neighbours_at_the_top_Å": "O 1.83, O 1.92, O 2.09", "next_site_eV": 0.84, "neighbours_there_Å": "O 1.94, O 1.96, O 2.08, Y 3.29", "guest_moves_Å": 3.7, "film's_largest_move_Å": 2.2, "lesser_sites_passed": 4}, {"top_eV": 2.04, "neighbours_at_the_top_Å": "O 1.78, O 1.79, Y 2.65", "next_site_eV": 1.55, "neighbours_there_Å": "O 1.84, O 1.93, O 1.99, O 2.35, Y 2.52, Y 2.68, Y 2.93", "guest_moves_Å": 6.6, "film's_largest_move_Å": 1.2, "lesser_sites_passed": 7}], "film's_bonds_changed_at_the_end": {"broken": {"Y–O": 10}, "made": {"Y–O": 11}}, "lasting_change_in_the_film_eV": 0.11}}}, "doubts": ["Some of these results are doubtful; see the notes after them."], "notes_on_the_results": {"doubts": ["In cell 2 a clearly lower chain goes 9.5 Å, so the barrier depends much on the distance that is asked."]}, "run_times": ["further relaxations at one charge, in r²SCAN at the searches' cutoff, in our DFT code (106 atoms): 146 s on one H100.", "a stretch of the search for hops, in r²SCAN at the searches' cutoff, in our DFT code, 2 runs (106 atoms): 795 to 1,899 s each on one H100.", "searches for saddles and their ends with a learned potential, and not DFT, 2 runs (106 atoms): 370 to 491 s each on one shared H100.", "saddles from proposed paths, in r²SCAN at the searches' cutoff, in our DFT code (106 atoms): 268 s on one H100.", "bands that could complete a lower chain, in r²SCAN at the searches' cutoff, in our DFT code (106 atoms): 51 s on one H100.", "single points in r²SCAN, with the search for lower states, in our DFT code, 4 runs (105 to 106 atoms): 96 to 873 s each on 8 vCPUs (AMD EPYC 9755, Intel Xeon 6975P-C).", "single points in r²SCAN, then r²SCAN+rVV10, then PBEsol, with the search for lower states, in our DFT code, 3 runs (106 atoms): 287 to 639 s each on 8 vCPUs (AMD EPYC 9755, Intel Xeon Platinum 8488C).", "single points in HSE06, then DD-PBE0, with the search for lower states, in our DFT code, 3 runs (106 atoms): 31 to 38 s each on one H100.", "relaxations of the film with the guest taken out, in r²SCAN at the searches' cutoff, in our DFT code (105 atoms): 228 s on 4 vCPUs (AMD EPYC 9755)."]}